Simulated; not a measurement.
{"formula": "Li4(BH4)(NH2)3", "space_group": "I2_13", "property": "band gap under pressure", "method": {"name": "r²SCAN, from cells of slightly less and more volume with the shape and atoms relaxed, at 0 K", "program": "dft", "known_error": "In our tests of r²SCAN on nine mostly stiff crystals without moments, the gap's dE/d ln V was on average 1.0 eV from the measured one and its dE/dP 7 meV per GPa, though a soft crystal's error per GPa can be many times that."}, "notes": ["The remaining notes are on the crystal's structure and ground state.", "The gap in r²SCAN is typically 20 to 30% too narrow, by our tests."], "caution": "The crystal's structure or ground state is in some doubt; see the notes after the results.", "values": {"gap_slope_with_pressure_meV_per_GPa": 109, "gap_slope_with_log_volume_eV": -2.59, "least_direct_gap_slope_with_log_volume_eV": -2.84, "hydrostatic_bulk_modulus_GPa": 23.8}, "structure": {"cell": {"a": 10.472}, "sites": [["Li", "8a", 0.267, 0.267, 0.267], ["Li", "12b", 0.7304, 0, 0.25], ["Li", "12b", 0.9676, 0, 0.25], ["B", "8a", 0.1385, 0.1385, 0.1385], ["N", "24c", 0.1104, 0.3675, 0.8475], ["H", "8a", 0.0713, 0.0713, 0.0713], ["H", "24c", 0.0547, 0.4468, 0.8568], ["H", "24c", 0.0721, 0.3346, 0.3689], ["H", "24c", 0.1056, 0.1324, 0.2501]], "relaxed_in": "r²SCAN", "starting_structure": "a measured one from the Crystallography Open Database"}, "ground_state": {"method": "r²SCAN", "program": "dft", "energy_above_hull_meV_per_atom": 5, "band_gap_eV": 4.25, "magnetic_order": "none"}, "notes_on_the_results": {"notes": ["With 2% less and more volume (steps of 0.02 in ln V), and the shape and atoms relaxed, the pressure changes by +0.50 and −0.45 GPa, which is a bulk modulus of 23.8 GPa.", "The r²SCAN gap changes by +53 meV when squeezed and by −51 meV when stretched, so dE/d ln V is −2.59 eV and dE/dP is 108.7 meV per GPa.", "The least direct gap changes by +58 meV when squeezed and by −55 meV when stretched, so its dE/d ln V is −2.84 eV and its dE/dP is 119.2 meV per GPa.", "The remaining notes are on the crystal's structure and ground state.", "Its volume ends 6% smaller than in the measured structure from which it began, which is beyond the usual error."]}, "run_times": {"this_property": ["r²SCAN relaxation in a fixed cell, 3 runs (72 atoms, 4×4×4 k-mesh): from 21 s (4 steps) to 27 s (6 steps) on 16 vCPUs (AMD EPYC), summing to 71 s.", "r²SCAN single point with band energies, 3 runs (72 atoms, 3×3×3 k-mesh, bands at 7 k-points): 10 s each on 16 vCPUs (AMD EPYC), summing to 30 s.", "Together these used 27 vCPU-minutes."]}}